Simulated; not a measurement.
{"formula": "BiCuF6", "space_group": "R-3", "property": "effective masses", "method": {"name": "r²SCAN without spin–orbit coupling or phonons, as the bare bands' conductivity masses, averaged over each edge's carriers at 300 K", "program": "The DFT code and BoltzTraP2 26.3.1", "known_error": "We have no test on magnets or on bands as narrow as its electrons', whose masses depend strongly on the functional, and whose real carriers often hop as small polarons."}, "notes": ["A carrier's mass is the harmonic mean over directions.", "The distance to the next band is the least at one k-point, among the states within 0.1 eV of the edge.", "The masses are averaged over magnetic domains.", "Spin–orbit coupling on its heavy atoms can change the masses markedly.", "The moments are held in their order, which a real crystal may have lost at 300 K. Another order, even of nearly the same energy, can halve or double a heavy mass.", "The remaining notes are on the crystal's structure and ground state.", "r²SCAN can choose the wrong magnetic order, or give one to a crystal that really has none."], "caution": "Some of these results are doubtful; see the notes after them.", "values": {"electron_mass_mₑ": 8.8, "electron_masses_by_direction_mₑ": {"in the ab plane": 7.2, "along c": 17}, "electron_density_of_states_mass_mₑ": 14, "effective_density_of_conduction_states_at_300_K_per_cm3": 1.4e+21, "distance_to_the_next_conduction_band_of_its_spin_eV": 0.02, "hole_mass_mₑ": 1.0, "hole_masses_by_direction_mₑ": {"in the ab plane": 0.93, "along c": 1.3}, "hole_density_of_states_mass_mₑ": 1.1, "effective_density_of_valence_states_at_300_K_per_cm3": 2.9e+19, "distance_to_the_next_valence_band_of_its_spin_eV": 0.56}, "structure": {"cell": {"a": 5.244, "c": 14.45}, "sites": [["Bi", "3a", 0, 0, 0], ["Cu", "3b", 0, 0, 0.5], ["F", "18f", 0.0365, 0.3773, 0.2432]], "relaxed_in": "r²SCAN", "starting_structure": "a calculated one, made by putting other elements into a structure from the Materials Project or the Crystallography Open Database and relaxing it with the learned potential PET-OMat"}, "ground_state": {"method": "r²SCAN", "program": "dft", "energy_above_hull_meV_per_atom": 31, "magnetic_order": "antiferromagnetic"}, "notes_on_the_results": {"notes": ["The gap of these bands, 0.96 eV, is well under HSE06's, 2.18, but HSE06 can overstate the gaps of such compounds, so either may be the nearer.", "The magnetic cell is twice as large as the crystal's primitive cell. That folds the bands, so the next band can be the same one, brought from another wavevector.", "The remaining notes are on the crystal's structure and ground state.", "In its magnetic order, a distortion strains the crystal by up to 0.3%, which is averaged out in the structure that is given.", "Without a U, the gap in r²SCAN of a compound with moments on an open d shell can be several times too narrow."]}, "run_times": {"this_property": ["r²SCAN single point with band energies, 5 runs (16 atoms, 168 k-points, spin-polarised): from 27 s (bands at 262 k-points) to 38 s (bands at 320 k-points) on 16 vCPUs (AMD EPYC), summing to 2.7 min.", "BoltzTraP2, band interpolation and Boltzmann transport (16 atoms, 8 bands, 661 irreducible k-points): 12 s on 4 vCPUs (AMD EPYC).", "Together these used 44 vCPU-minutes."]}}